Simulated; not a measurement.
{"material": "β-Al₁.₂₅In₀.₂₅Ga₀.₅O₃/β-Al₀.₅Ga₁.₅O₃ on β-Ga₂O₃(001)", "family": "junctions of β-Ga₂O₃'s alloys", "design": {"substrate": "beta-Ga2O3", "face": "001", "first": "beta-Al1.25In0.25Ga0.5O3", "second": "beta-Al0.5Ga1.5O3"}, "junction": "β-Al₁.₂₅In₀.₂₅Ga₀.₅O₃/β-Al₀.₅Ga₁.₅O₃ on β-Ga₂O₃(001)", "structure": "β-gallia", "substrate": "β-Ga₂O₃", "face": "(001)", "method": {"program": "dft", "version": "0.2.0 for most permittivities and relaxations of superlattices", "settings": "PAW at 520 eV. Each layer is relaxed in r²SCAN as a strained bulk crystal. Its band edges are those of a dielectric-dependent hybrid, which is PBE0 with its share of exact exchange set once to the inverse of the layer's electronic permittivity in r²SCAN. r²SCAN adds the shifts from a finer k-mesh and from spin–orbit coupling. The potentials at the atoms of an r²SCAN superlattice line up the two layers, whose middles are held while the interfaces relax, and the barriers are the mean of its two interfaces'."}, "check_against_measurements": {"summary": "The barrier for electrons was compared with 10 measured junctions of β-(Al,Ga)₂O₃ on β-Ga₂O₃ (Bhuiyan et al., 2020, 2021 and 2023; Wakabayashi et al., 2018), each a valence offset from photoemission plus measured gaps, with up to 52% Al, which was rounded to eighths. Its mean error was 0.07 eV in a value and 0.12 eV in a change between two junctions, but nine of the ten come from one laboratory and are uncertain by 0.15 to 0.2 eV, and four are on (100), which isn't offered here since its calculated value depends by up to 0.2 eV on where the alloy's cell is cut. The barrier for holes, on which the type of alignment rests, failed its check, and the face's effect, alloys with In or more Al, other substrates and the gaps are unchecked.", "properties": {"barrier for electrons": {"bar": "met", "least_change_taken_as_resolved": "0.2 eV"}}, "failed": {"barrier for holes": "an error in a change of 0.133 eV, against a bar of 0.06 and 0.125 for predicting no change"}}, "warnings": "An alloy is one small ordered cell, the interfaces are undoped, and the atoms don't vibrate. Whether a layer could be grown, or would relax its strain, separate or take another structure, is untested.", "definitions": "The barrier for electrons is the second layer's conduction edge less the first's, and that for holes is the first's valence edge less the second's. Of the four methods, the last is the result, and the only one that the check against measurements speaks of. The substrate only sets the lattice in the plane. Strain is positive under tension, against a lattice that in an alloy is interpolated linearly between calculated ones.", "barriers_from_the_first_layer_into_the_second_eV": {"r²SCAN": {"electrons": -0.267, "holes": -0.064}, "HSE06": {"electrons": -0.209, "holes": -0.09}, "dielectric-dependent hybrid": {"electrons": -0.285, "holes": -0.248}, "that hybrid with spin–orbit coupling": {"electrons": -0.285, "holes": -0.248}}, "calculated_alignment": "straddling (type I)", "layers": [{"material": "β-Al₁.₂₅In₀.₂₅Ga₀.₅O₃", "is_an_ordered_model_of_an_alloy": true, "strains_along_the_cell_vectors_in_the_plane_percent": [0.8, 1.13], "principal_strains_in_the_plane_percent": [0.8, 1.13], "strain_along_the_growth_percent": -0.26, "mean_bonds_A": {"In–O": 2.134, "Al–O": 1.962, "Al–O in tetrahedra": 1.788, "Ga–O in tetrahedra": 1.844}, "electronic_permittivity_r2scan": 3.31, "share_of_exact_exchange": 0.302, "orbitals_of_the_edges_r2scan": {"valence": {"O 2p": 0.978, "Al 3p": 0.013}, "conduction": {"O 2s": 0.276, "O 2p": 0.113, "In 5s": 0.172, "In 5p": 0.006, "Al 3s": 0.158, "Al 3p": 0.015, "Ga 4s": 0.255}}, "gap_eV": {"r²SCAN": 3.562, "HSE06": 4.656, "dielectric-dependent hybrid": 5.923, "that hybrid with spin–orbit coupling": 5.923}, "structure_before_relaxing_A": {"symbols": ["O", "O", "O", "O", "O", "O", "O", "O", "O", "O", "O", "O", "In", "Al", "Al", "Al", "Al", "Ga", "Al", "Ga"], "cell": [[12.254, 0.0, 0.0], [0.0, 3.039, 0.0], [-1.330361, 0.0, 5.552878]], "positions": [[1.87557, 0.0, 0.610817], [8.00257, 1.5195, 0.610817], [5.736081, 0.0, 1.42709], [11.863081, 1.5195, 1.42709], [9.55269, 0.0, 2.426608], [3.42569, 1.5195, 2.426608], [1.370949, 0.0, 3.12627], [7.497949, 1.5195, 3.12627], [5.187558, 0.0, 4.125788], [-0.939442, 1.5195, 4.125788], [9.048069, 0.0, 4.942061], [2.921069, 1.5195, 4.942061], [7.669907, 0.0, 1.743604], [1.542907, 1.5195, 1.743604], [3.253733, 0.0, 3.809274], [9.380733, 1.5195, 3.809274], [10.878416, 0.0, 1.13834], [4.751416, 1.5195, 1.13834], [0.045223, 0.0, 4.414538], [6.172223, 1.5195, 4.414538]]}, "structure_after_relaxing_A": {"symbols": ["O", "O", "O", "O", "O", "O", "O", "O", "O", "O", "O", "O", "In", "Al", "Al", "Al", "Al", "Ga", "Al", "Ga"], "cell": [[12.254, 0.0, 0.0], [0.0, 3.039, 0.0], [-1.34444, 0.0, 5.570399]], "positions": [[1.771008, -0.0, 0.628531], [8.062041, 1.5195, 0.434222], [5.576227, -0.0, 1.355261], [11.888185, 1.5195, 1.47193], [9.754545, 0.0, 2.533403], [3.273095, 1.5195, 2.394909], [1.315304, 0.0, 3.160436], [7.612996, 1.5195, 3.314046], [5.032021, -0.0, 4.028404], [-0.846893, 1.5195, 4.206352], [9.286461, 0.0, 5.048978], [2.86905, 1.5195, 4.842775], [7.683323, 0.0, 1.777602], [1.46433, 1.5195, 1.759263], [3.148393, -0.0, 3.738991], [9.542358, 1.5195, 3.937216], [10.997021, 0.0, 1.215784], [4.582564, 1.5195, 1.060501], [0.041254, 0.0, 4.460931], [6.042311, 1.5195, 4.334452]]}}, {"material": "β-Al₀.₅Ga₁.₅O₃", "is_an_ordered_model_of_an_alloy": true, "strains_along_the_cell_vectors_in_the_plane_percent": [0.92, 1.06], "principal_strains_in_the_plane_percent": [0.92, 1.06], "strain_along_the_growth_percent": -0.59, "mean_bonds_A": {"Al–O": 1.951, "Ga–O": 1.999, "Ga–O in tetrahedra": 1.849}, "electronic_permittivity_r2scan": 3.57, "share_of_exact_exchange": 0.28, "orbitals_of_the_edges_r2scan": {"valence": {"O 2p": 0.985, "Ga 3d": 0.01}, "conduction": {"O 2s": 0.305, "O 2p": 0.045, "Al 3s": 0.077, "Ga 4s": 0.563, "Ga 4p": 0.009}}, "gap_eV": {"r²SCAN": 3.231, "HSE06": 4.358, "dielectric-dependent hybrid": 5.39, "that hybrid with spin–orbit coupling": 5.391}, "structure_before_relaxing_A": {"symbols": ["O", "O", "O", "O", "O", "O", "O", "O", "O", "O", "O", "O", "Al", "Ga", "Al", "Ga", "Ga", "Ga", "Ga", "Ga"], "cell": [[12.254, 0.0, 0.0], [0.0, 3.039, 0.0], [-1.37286, 0.0, 5.559952]], "positions": [[1.870895, 0.0, 0.611595], [7.997895, 1.5195, 0.611595], [5.725159, 0.0, 1.428908], [11.852159, 1.5195, 1.428908], [9.534118, 0.0, 2.429699], [3.407118, 1.5195, 2.429699], [1.347022, 0.0, 3.130253], [7.474022, 1.5195, 3.130253], [5.155981, 0.0, 4.131044], [-0.971019, 1.5195, 4.131044], [9.010245, 0.0, 4.948357], [2.883245, 1.5195, 4.948357], [7.656562, 0.0, 1.745825], [1.529562, 1.5195, 1.745825], [3.224578, 0.0, 3.814127], [9.351578, 1.5195, 3.814127], [10.869704, 0.0, 1.13979], [4.742704, 1.5195, 1.13979], [0.011436, 0.0, 4.420162], [6.138436, 1.5195, 4.420162]]}, "structure_after_relaxing_A": {"symbols": ["O", "O", "O", "O", "O", "O", "O", "O", "O", "O", "O", "O", "Al", "Ga", "Al", "Ga", "Ga", "Ga", "Ga", "Ga"], "cell": [[12.254, 0.0, 0.0], [0.0, 3.039, 0.0], [-1.407166, 0.0, 5.559768]], "positions": [[1.867598, 0.0, 0.611513], [7.915842, 1.5195, 0.636175], [5.770689, 0.0, 1.440242], [11.859585, 1.5195, 1.445513], [9.446113, -0.0, 2.381361], [3.41795, 1.5195, 2.460715], [1.400721, 0.0, 3.178407], [7.428883, 1.5195, 3.099052], [5.076145, -0.0, 4.119525], [-1.012752, 1.5195, 4.114254], [8.979236, -0.0, 4.948254], [2.930992, 1.5195, 4.923593], [7.609918, -0.0, 1.73803], [1.535847, 1.5195, 1.765128], [3.236915, 0.0, 3.821738], [9.310986, 1.5195, 3.79464], [10.857076, 0.0, 1.156322], [4.765318, 1.5195, 1.150138], [-0.010243, 0.0, 4.403445], [6.081516, 1.5195, 4.40963]]}}], "superlattice": {"thicknesses_A": {"β-Al₀.₅Ga₁.₅O₃": 13.9, "β-Al₁.₂₅In₀.₂₅Ga₀.₅O₃": 13.9}, "atoms_held": [1, 4, 7, 10, 13, 16, 19, 21, 23, 25, 26, 28, 31, 34, 37, 39, 41, 44, 46, 48, 51, 53, 54, 56, 58, 60, 63, 66, 69, 72, 75, 78, 80, 82, 85, 88, 91, 93, 95, 98], "structure_before_relaxing_A": {"symbols": ["O", "O", "O", "O", "O", "O", "O", "O", "O", "O", "O", "O", "O", "O", "O", "O", "O", "O", "O", "O", "O", "O", "O", "O", "O", "O", "O", "O", "O", "O", "Al", "Al", "Al", "Ga", "Ga", "Ga", "Al", "Al", "Ga", "Ga", "Ga", "Ga", "Ga", "Ga", "Ga", "Ga", "Ga", "Ga", "Ga", "Ga", "O", "O", "O", "O", "O", "O", "O", "O", "O", "O", "O", "O", "O", "O", "O", "O", "O", "O", "O", "O", "O", "O", "O", "O", "O", "O", "O", "O", "O", "O", "In", "In", "Al", "Al", "Al", "Al", "Al", "Al", "Al", "Al", "Al", "Al", "Ga", "Ga", "Al", "Al", "Al", "Ga", "Ga", "Ga"], "cell": [[12.254, 0.0, 0.0], [0.0, 3.039, 0.0], [5.374985, 0.0, 27.825418]], "positions": [[1.867598, 0.0, 0.611513], [12.714432, 0.0, 6.171281], [11.307266, 0.0, 11.731049], [7.915842, 1.5195, 0.636175], [6.508676, 1.5195, 6.195943], [5.10151, 1.5195, 11.755711], [5.770689, 0.0, 1.440242], [4.363523, 0.0, 7.00001], [2.956357, 0.0, 12.559778], [11.859585, 1.5195, 1.445513], [10.452419, 1.5195, 7.005281], [9.045253, 1.5195, 12.565049], [9.446113, 0.0, 2.381361], [8.038947, 0.0, 7.941129], [6.631781, 0.0, 13.500897], [3.41795, 1.5195, 2.460715], [2.010784, 1.5195, 8.020483], [12.857618, 1.5195, 13.580251], [1.400721, 0.0, 3.178407], [12.247555, 0.0, 8.738175], [7.428883, 1.5195, 3.099052], [6.021717, 1.5195, 8.65882], [5.076145, 0.0, 4.119525], [3.668979, 0.0, 9.679293], [11.241248, 1.5195, 4.114254], [9.834082, 1.5195, 9.674022], [8.979236, 0.0, 4.948254], [7.57207, 0.0, 10.508022], [2.930992, 1.5195, 4.923593], [13.777826, 1.5195, 10.483361], [7.609918, 0.0, 1.73803], [6.202752, 0.0, 7.297798], [4.795586, 0.0, 12.857566], [1.535847, 1.5195, 1.765128], [12.382681, 1.5195, 7.324896], [10.975515, 1.5195, 12.884664], [3.236915, 0.0, 3.821738], [1.829749, 0.0, 9.381506], [9.310986, 1.5195, 3.79464], [7.90382, 1.5195, 9.354408], [10.857076, 0.0, 1.156322], [9.44991, 0.0, 6.71609], [8.042744, 0.0, 12.275858], [4.765318, 1.5195, 1.150138], [3.358152, 1.5195, 6.709906], [14.204986, 1.5195, 12.269674], [12.243757, 0.0, 4.403445], [10.836591, 0.0, 9.963213], [6.081516, 1.5195, 4.40963], [4.67435, 1.5195, 9.969398], [9.834873, 0.0, 17.313151], [8.490433, 0.0, 22.88355], [3.871906, 1.5195, 17.118842], [14.781466, 1.5195, 22.689241], [13.640092, 0.0, 18.039881], [12.295652, 0.0, 23.61028], [7.69805, 1.5195, 18.15655], [6.35361, 1.5195, 23.726949], [5.56441, 0.0, 19.218023], [16.47397, 0.0, 24.788422], [11.33696, 1.5195, 19.079529], [9.99252, 1.5195, 24.649928], [10.723609, 0.0, 14.274657], [9.379169, 0.0, 19.845056], [8.034729, 0.0, 25.415455], [4.767301, 1.5195, 14.428267], [15.676861, 1.5195, 19.998666], [14.332421, 1.5195, 25.569065], [14.440326, 0.0, 15.142625], [13.095886, 0.0, 20.713024], [11.751446, 0.0, 26.283423], [8.561412, 1.5195, 15.320573], [7.216972, 1.5195, 20.890972], [5.872532, 1.5195, 26.461371], [6.440766, 0.0, 16.163199], [5.096326, 0.0, 21.733598], [16.005886, 0.0, 27.303997], [12.277355, 1.5195, 15.956996], [10.932915, 1.5195, 21.527395], [9.588475, 1.5195, 27.097794], [15.747188, 0.0, 18.462222], [14.402748, 0.0, 24.032621], [9.528195, 1.5195, 18.443883], [8.183755, 1.5195, 24.014282], [12.556698, 0.0, 14.853212], [11.212258, 0.0, 20.423611], [9.867818, 0.0, 25.99401], [6.696663, 1.5195, 15.051437], [5.352223, 1.5195, 20.621836], [16.261783, 1.5195, 26.192235], [6.806886, 0.0, 17.900404], [5.462446, 0.0, 23.470803], [12.646429, 1.5195, 17.745121], [11.301989, 1.5195, 23.31552], [9.449559, 0.0, 15.575152], [8.105119, 0.0, 21.145551], [6.760679, 0.0, 26.71595], [3.196616, 1.5195, 15.448673], [14.106176, 1.5195, 21.019072], [12.761736, 1.5195, 26.589471]]}, "structure_after_relaxing_A": {"symbols": ["O", "O", "O", "O", "O", "O", "O", "O", "O", "O", "O", "O", "O", "O", "O", "O", "O", "O", "O", "O", "O", "O", "O", "O", "O", "O", "O", "O", "O", "O", "Al", "Al", "Al", "Ga", "Ga", "Ga", "Al", "Al", "Ga", "Ga", "Ga", "Ga", "Ga", "Ga", "Ga", "Ga", "Ga", "Ga", "Ga", "Ga", "O", "O", "O", "O", "O", "O", "O", "O", "O", "O", "O", "O", "O", "O", "O", "O", "O", "O", "O", "O", "O", "O", "O", "O", "O", "O", "O", "O", "O", "O", "In", "In", "Al", "Al", "Al", "Al", "Al", "Al", "Al", "Al", "Al", "Al", "Ga", "Ga", "Al", "Al", "Al", "Ga", "Ga", "Ga"], "cell": [[12.254, 0.0, 0.0], [0.0, 3.039, 0.0], [5.374985, 0.0, 27.825418]], "positions": [[1.836434, -0.0, 0.559211], [12.714432, 0.0, 6.171281], [11.280423, -0.0, 11.745037], [7.891511, 1.5195, 0.646054], [6.508676, 1.5195, 6.195943], [5.154151, 1.5195, 11.777965], [5.759899, -0.0, 1.410434], [4.363523, 0.0, 7.00001], [3.005066, 0.0, 12.59288], [11.861932, 1.5195, 1.497198], [10.452419, 1.5195, 7.005281], [9.022136, 1.5195, 12.546779], [9.441535, -0.0, 2.374379], [8.038947, 0.0, 7.941129], [6.69157, 0.0, 13.607613], [3.409855, 1.5195, 2.44151], [2.010784, 1.5195, 8.020483], [12.838892, 1.5195, 13.549838], [1.402323, 0.0, 3.173423], [12.247555, 0.0, 8.738175], [7.424584, 1.5195, 3.098913], [6.021717, 1.5195, 8.65882], [5.075032, -0.0, 4.106392], [3.668979, 0.0, 9.679293], [11.235449, 1.5195, 4.131278], [9.834082, 1.5195, 9.674022], [8.979236, 0.0, 4.948254], [7.561609, -0.0, 10.512111], [2.930992, 1.5195, 4.923593], [13.792424, 1.5195, 10.493867], [7.59887, -0.0, 1.753954], [6.202752, 0.0, 7.297798], [4.877276, 0.0, 12.906187], [1.536949, 1.5195, 1.735299], [12.382681, 1.5195, 7.324896], [10.927241, 1.5195, 12.897026], [3.226537, -0.0, 3.817657], [1.829749, 0.0, 9.381506], [9.316695, 1.5195, 3.796468], [7.90382, 1.5195, 9.354408], [10.875989, 0.0, 1.168511], [9.44991, 0.0, 6.71609], [8.02205, -0.0, 12.289223], [4.748004, 1.5195, 1.128216], [3.358152, 1.5195, 6.709906], [14.232745, 1.5195, 12.276255], [12.243757, 0.0, 4.403445], [10.833513, -0.0, 9.972362], [6.081516, 1.5195, 4.40963], [4.683996, 1.5195, 9.988565], [9.805366, -0.0, 17.294379], [8.490433, 0.0, 22.88355], [3.914608, 1.5195, 17.113959], [14.781466, 1.5195, 22.689241], [13.640092, 0.0, 18.039881], [12.285809, -0.0, 23.599869], [7.69805, 1.5195, 18.15655], [6.359969, 1.5195, 23.743181], [5.56441, 0.0, 19.218023], [16.457413, -0.0, 24.756905], [11.33696, 1.5195, 19.079529], [10.011477, 1.5195, 24.674853], [10.766333, 0.0, 14.327996], [9.379169, 0.0, 19.845056], [8.06309, 0.0, 25.433686], [4.734958, 1.5195, 14.267756], [15.676861, 1.5195, 19.998666], [14.314369, 1.5195, 25.585481], [14.48671, 0.0, 15.202823], [13.095886, 0.0, 20.713024], [11.812935, 0.0, 26.315669], [8.503563, 1.5195, 15.25424], [7.216972, 1.5195, 20.890972], [5.847842, 1.5195, 26.448595], [6.392847, -0.0, 16.142847], [5.096326, 0.0, 21.733598], [15.934815, -0.0, 27.198715], [12.305198, 1.5195, 15.970277], [10.932915, 1.5195, 21.527395], [9.68401, 1.5195, 27.162114], [15.747188, 0.0, 18.462222], [14.3643, -0.0, 24.035827], [9.528195, 1.5195, 18.443883], [8.205037, 1.5195, 24.025351], [12.63106, 0.0, 14.890434], [11.212258, 0.0, 20.423611], [9.918913, 0.0, 26.042722], [6.593918, 1.5195, 15.008756], [5.352223, 1.5195, 20.621836], [16.241924, 1.5195, 26.121848], [6.796148, -0.0, 17.88629], [5.462446, 0.0, 23.470803], [12.655116, 1.5195, 17.751554], [11.301989, 1.5195, 23.31552], [9.409461, -0.0, 15.5548], [8.105119, 0.0, 21.145551], [6.751468, -0.0, 26.677882], [3.261723, 1.5195, 15.421571], [14.106176, 1.5195, 21.019072], [12.799922, 1.5195, 26.708367]]}}, "run_times": ["r²SCAN relaxation of a strained layer in the DFT code, 2 runs (20 atoms): 18 to 57 s each on 16 vCPUs (AMD EPYC, Intel Xeon).", "r²SCAN bands and permittivity of a strained layer in the DFT code, 2 runs (20 atoms): 68 to 69 s each on 16 vCPUs (AMD EPYC).", "r²SCAN, HSE06, dielectric-dependent hybrid and spin–orbit levels of a strained layer in the DFT code, 2 runs (20 atoms): 55 to 156 s each on 16 vCPUs (AMD EPYC).", "r²SCAN relaxation of the superlattice (100 atoms): 66 s on 16 vCPUs (AMD EPYC)."]}